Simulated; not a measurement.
{"film": "CuAl2", "face": "θ-CuAl₂(101)", "precursor": "[Cu(Me-amd)]2", "co_reactants": ["Al(C2H5)3"], "abbreviations": {"HMe-amd": "N,N'-dimethylacetamidine, C4H10N2", "Me-amd": "N,N'-dimethylacetamidinate, C4H9N2"}, "about": "A calculated cycle of thermal atomic layer deposition (ALD), in growth on one face of the film itself, so it says nothing of nucleation on another material. Its values are calculated, and use a measurement only where they say so. The precursor and the process may never have been tried, and volatility wasn't calculated. * marks an adsorbed species, (g) a gas and (s) a solid. Formulas show which atoms are joined, and no multiple bonds.", "caveat": "In rev-vdW-DF2's tests of this slab with Cl, CO and an adatom, a finer k-mesh than the energies' moved an energy of adsorption by up to 0.03 eV (2.5%), a wider cell (where the site was the same) by 0.01 eV (1.1%), and more held layers by 0.11 eV (10.4%), where the percentages are of those energies' mean size. By rev-vdW-DF2's static energies this ending would take up more Al even at the film's Al-poor limit, so a lone fragment here binds to a face that would probably be partly covered. The film is taken to be this form of the crystal, though it may grow in another, or be amorphous.", "series": ["Thermal ALD on θ-CuAl₂(101) with Al(C2H5)3, in which the metal's precursor changes", "Thermal ALD on θ-CuAl₂(101) from [Cu(Me-amd)]2, in which the co-reactant changes", "Thermal ALD from [Cu(Me-amd)]2 and Al(C2H5)3, in which the film or its face changes"], "conditions": "[Cu(Me-amd)]2 at 10 Pa for 2 s, then Al(C2H5)3 at 100 Pa for 10 s, each followed by 5 s in vacuum. Single Cu(Me-amd) units are in equilibrium with larger molecules, which are taken to land as such units with no barrier. Single Al(C2H5)3 units are in equilibrium with larger molecules, which are taken to land as such units with no barrier.", "method": {"slab": "The slab was cut from the crystal at rev-vdW-DF2's lattice (a = 6.044, c = 4.870 Å), and is 6.3 Å thick, with its lowest 42% of atoms held and Al and Cu outermost. In rev-vdW-DF2 its surface energy is 20% above that of the lowest face that was tried, (001), at chemical potentials midway between those of the film's equilibria with its two neighbouring solids.", "dft": "Plane-wave PAW DFT in our DFT code. Each adsorbed fragment and each step was calculated alone on a slab about 11 to 14 Å wide. Learned potentials proposed poses and paths, and rev-vdW-DF2 gave the structures and the adsorbates' harmonic vibrations. r²SCAN+rVV10, optB88-vdW and RPBE are single points on those. optB88-vdW is close kin to rev-vdW-DF2, so their agreement shows little. RPBE has no dispersion, and can leave a molecule unbound on those structures, which acts as a false barrier to its landing, so its kinetics means little for bulky precursors.", "network": "The steps were listed by rule: the loss of each ligand, the scissions of small fragments, chosen transfers of H and of ligands, and the ways to volatile products. A step outside that list may be faster. A metal complex or silane that any of our cycles doses is taken only in the pose in which it lands, even where a step makes it on the face. Some have a form that is lower by 0.2 to about 2 eV, so such a step can be far too slow. A larger ligand breaks down only by the one or two routes that a rough search with the learned potential PET-MAD found easiest, and takes H in one order. That choice matters: for one Ru precursor, adding other cycles' carbon fragments cut the growth 7 to 600 times, and the precursor's own deposition thousands of times. The co-reactant by itself runs on all this cycle's steps, which depend on the precursor's ligands, so its own deposit, and whether growth counts as self-limited, can differ greatly between cycles on one face.", "rates": "Harmonic transition-state theory, on the adsorbates' own modes less a saddle's lowest, with those under 50 cm⁻¹ raised to that, and ideal gases with their full entropy. There's no tunnelling, and equivalent paths count once. Diffusion and a molecule's landing in its adsorbed state are assumed to have no barrier. An atom joins or leaves a solid, with no barrier, as a bare adatom. On a flat face a lone one usually lies well above the solid, so the last ligand may leave more easily at a real step or island. A metal atom can also do so with one of the face's O, as at a kink, and in a further run with one halogen. Either can give etching, which may or may not be real. Where DFT's layers of a compound film's own elements, or of Al or Zn, gather into islands, atoms also pass straight between those and the solids, which can speed etching as well as growth, though a step's values are a lone adatom's. Other atoms first have to leave theirs.", "simulation": "Our own mean-field rate equations, with 15 sites a nm² and nothing fitted to measurements, ran from the clean face for up to 100 cycles. Residues can go on building up for thousands, so even a growth that isn't marked as still changing may later fall, or stop. By-products never return, one with a metal, Si or B but no C or H leaves no faster than its vapour pressure in that functional allows (where it isn't also a reactant, and the calculated solids and 100 Pa of O2 can make it up; RPBE's is often many powers of ten above the others', and can give false etching), and the face keeps its structure. In a cycle, residues stay on top and block the face, and a solid that their chemical potentials favour is only noted. The precursor was also run by itself, on the steps that all its cycles on this face share, and once more with its metal's carbides, nitrides, oxides and phosphides free to grow and one atomic layer of the film within reach. Any carbon of its own can also become graphite, with no barrier, in a third such run, and in no other. In those three its own O, and its N except on a nitride, are crowded as its other fragments are. No other solid has a surface of its own, so the model can miss the growth of an oxide that ends a real window. The cycles ended sooner only where they repeated exactly, or were very slow to integrate. Any others are marked as still changing if their deposit varied by over 5% plus 0.005 atoms a nm² in the last 30, unless they swing. A swing's mean can depend on the time steps. The metal and each calculated compound of the film's two elements can grow, with no barrier to nucleation or to mixing, though a bare metal atom reaches a compound only through its pure solid, and one atomic layer of the earlier film can react in each cycle, or in the whole of a reactant's run by itself. Many windows rest on that depth. Bare foreign adatoms that are under 1e-20 a site name no solid, unless the face also holds islands of them, or bare carbon chains.", "crowding": "A fragment's binding weakens as in DFT's layers of it, or of one with the same two or more atoms other than H, and steeply beyond the densest, which a small cell can make too sharp for a large ligand. Any other, and NH3, is raised by the layer's spreading pressure times its van der Waals footprint, and if it's volatile by at most its binding. Any attraction in DFT's layers is left out, unless single atoms gather into islands. A gas with a calculated vapour pressure counts as volatile above 1e-4 Pa, a sharp switch that can itself start or stop the growth. Only this cycle's own layers lend their curves, so another cycle on this face may crowd the same fragment differently. A molecule that may lie on top of the layer takes almost no room, so one that evaporates slowly can pile up past a layer. A metal complex's saddle is raised as its reactants are, and any other by the mean of its two sides. There are no hydrogen bonds between unlike species, so NH3 and H2O are hindered too much. In 5678 of our rev-vdW-DF2 calculations of a fragment or a saddle in a layer of another, made after this rule was chosen, the mean rise was 0.52 eV, and 0.80 eV by this rule, whose mean error was 0.50 eV (77% of the rises' mean size). 40% of those layers were of O, CO, Cl or F, and 75% on pure metals. A full layer can jam, since a step's products need their whole size in it, which can give a false lack of growth. Growth can be very sensitive to those sizes: making one residue 7% smaller cut one cycle's a hundredfold, and giving fragments that differ only in H their own sizes, in place of one, moved some onsets by over 200 K, in several functionals alike. The model also assumes that H crowds only H, that bare metal atoms crowd only each other, that a co-reactant's own O, N, halogen, Si, B, Al or Zn species crowd only each other (but for O beside a halide or oxide precursor), and that all the rest crowd each other. In DFT's layers those groups do crowd each other. The assumption stands in for a real layer's defects and for reactions on top of it, so the groups' amounts can add up to more than a real face holds. One further run has a single group. Where a layer was calculated in two cells, and its lone fragment binds more strongly in the wider one than in the narrower, that gain is left out, as is any smaller repulsion."}, "checks_against_measurements": ["This model missed our pass mark against published processes (70% of each outcome right, and temperatures within 50 K, better than guessing their median and 75% in order). So did an earlier version, whose cases guided its changes. It ran at its own doses, on flat faces, and is fitted to no case, but wasn't built blind to any. Growth counted, self-limited or not, at any temperature that the paper tried, unless one foreign solid stayed favoured. The figures are rev-vdW-DF2's. Its new cases are too few for a pass. Of 6 processes that grew the metal, it grew it in 3, but all of those are just old cases with one more dose. In 6 that grew an oxide or a nitride, it grew no metal, but nothing else either. For 7 precursors, its temperatures of decomposition were a mean 219 K from the published ones (42% of the absolute temperature; +162 K with its sign), or 120 K (23%; +40 K) if their carbon can become graphite, against 85 K for guessing their median. Many of the published ones are only upper bounds, and one is disputed. On the old cases, which are no test of the changes, it grew the metal in 19 of the 24 that did (RPBE in 4, and rev-vdW-DF2 in 2 if every adsorbate crowds every other), and wrongly in 3 of the 11 that didn't. It was off by 78 K (16%; +58 K) in 18 lowest reported temperatures of growth, against 47 K for guessing, and by 267 K (50%; +255 K) in 8 of decomposition, or 126 K (24%; +37 K) with graphite, against 86 K. Temperatures outside 50 to 650 °C count as those ends, and without graphite 9 of the 15 precursors didn't decompose below 650 °C. Most of the processes that grew the metal burn the ligands of Ru, Rh or Ir, and none confirms the model's growth from a chloride, or of a silicide or an aluminide.", "The model also missed our pass mark on published processes for Co, Cu, Ni, Pt, W and four nitrides, with no silicide or aluminide among them. They were listed beforehand, but the model was then changed after runs on closely related cycles, and a few weren't calculated. In rev-vdW-DF2 it grew the metal in 13 of 15 that did (7 if every adsorbate crowds every other, and 4 in RPBE), though two of those were only a Cu precursor's own decomposition. The count stayed at 13 until more of nitrogen's steps were added, which made it 14, but that came after these results had been seen, so the gain is no test. It grew the metal in just 2 of 12 more that had been set aside as poorer tests. It grew a conducting nitride in 2 of 10 that did, and only from 450 °C. Of 28 that gave an oxide, another nitride or nothing, it wrongly grew the conductor in 11 (4 with that crowding), and nothing in 14. With O₂ or O₃ as the only co-reactant, all 12 processes of Co, Cu, Ni and W really gave oxides, but it gave the metal in 7. It was off by a mean 122 K (23% of the absolute temperature; +89 K with its sign) in 11 lowest reported temperatures of growth, most of all on the nitrides, against 79 K for guessing their median. In 11 temperatures of decomposition, many only bounds and none on Cu or Ni, it was off by 264 K (51%; +264 K), or 135 K (26%; +84 K) with graphite, against 66 K. Those figures count as 650 °C the 2 that didn't grow below that, and the 7 that didn't decompose (1 with graphite).", "Against the tabulated enthalpies of 26 whole reactions of 12 precursors (halides, carbonyls and RuO₄), for each molecule of precursor, the mean absolute error was 1.57 eV (47% of the mean size) in rev-vdW-DF2, 1.59 (47%) in r²SCAN+rVV10, 1.94 (57%) in optB88-vdW and 1.76 (52%) in RPBE. Every one was too far uphill in every method, so the methods' spread doesn't show this error. VASP repeated three of them in all but RPBE, and was a further 0.05 to 0.36 eV uphill (2% to 13% of the error). In rev-vdW-DF2, 93 differences between them of over 0.3 eV (5.1 on average) were 15% off, and 95% had the right sign. So rev-vdW-DF2 missed our pass mark (0.5 eV and 15%). For 3 that burn two precursors' ligands, the mean absolute error was 5.53 eV (8.9% of the mean size) in rev-vdW-DF2, 4.46 (7.1%) in r²SCAN+rVV10, 5.67 (9.1%) in optB88-vdW and 4.88 (7.8%) in RPBE. So rev-vdW-DF2 missed our pass mark (the same).", "Against 15 barriers of small molecules on Ru, Rh, Ir and NiAl, derived from measurements (three are those of functionals that match molecular beams, one of them RPBE), the mean absolute error was 0.41 eV (46% of the mean size) in rev-vdW-DF2, 0.50 (55%) in r²SCAN+rVV10, 0.35 (39%) in optB88-vdW and 0.16 (18%) in RPBE. On average rev-vdW-DF2 put the 7 from the gas 0.56 eV (77%) too low, the 5 splittings on the surface 0.29 eV (31%) too low and the 3 recombinations 0.28 eV (22%) too high. In rev-vdW-DF2, 29 differences between them of over 0.2 eV (0.87 on average) were 58% off, and 86% had the right sign. So rev-vdW-DF2 missed our pass mark (0.2 eV and 25%, with differences under 50% off and 85% right in sign). RPBE met it. Trends between faces are barely tested. No measured case had a halogen, a precursor or a large ligand, or was on Mo or a silicide.", "Against 9 binding energies of H, O and small molecules on Ru, Rh and Ir, derived from measurements, the mean absolute error was 0.33 eV (29% of the mean size) in rev-vdW-DF2, 0.49 (43%) in r²SCAN+rVV10, 0.33 (29%) in optB88-vdW and 0.29 (25%) in RPBE. In rev-vdW-DF2, all of them were too strong. RPBE's error is mostly that of NH₃ and two alkanes, which it binds too weakly or not at all. In rev-vdW-DF2, 7 differences between them of over 0.2 eV (0.61 on average) were 25% off, and 100% had the right sign. So rev-vdW-DF2 missed our pass mark (0.2 eV and 25%, with differences under 50% off and 85% right in sign). Trends between faces are barely tested. No measured case had a halogen, a precursor or a large ligand, or was on Mo or a compound."], "this_network": {"fragments": 59, "steps": {"with a saddle": 88, "with no saddle on their lowest proposed path": 1}, "layers": 15}, "how_steps_are_given": "Each functional's list is the reaction energy and the barrier (electronic, in eV), and log10 of the rate constant per second at 200, 300 and 400 °C. All are for the bare face, and count from reactants that lie apart, so crowding changes them. A rate is the constant times each reactant's coverage, and a landing's is for one site at its dose's pressure. The bonds and the prefactor are rev-vdW-DF2's, and the prefactor goes with the electronic barrier at 300 °C. The lists of fastest steps rank only scissions, chosen transfers and desorption, and not additions or most other reverse steps, which may be faster.", "cycle": {"simulation": "rev-vdW-DF2's at 150 °C", "outcome": "self-limited growth, off the film's composition, with solid C favoured", "its last cycle's balance for each Cu atom, to two figures, without traces but with side reactions, which an endless supply of gas can make huge": "0.32 Al(C2H5)3(g) + 0.5 [Cu(Me-amd)]2(g) → 0.98 Cu(s) + 0.32 Al(Me-amd)(C2H5)2(g) + 0.35 HMe-amd(g) + 0.3 CH3CHNCH3(g) + 0.28 C2H4(g) + 0.061 C2H2(g) + 0.33 HCN(g) + 0.26 H2(g)", "route": "One closed route along that cycle's net flows, for one unit of Cu. Others run beside it, so its net reaction needn't be the balance.", "net": {"reaction": "1/2 Al(C2H5)3(g) + 1/2 [Cu(Me-amd)]2(g) → Cu(s) + 1/2 Al(Me-amd)(C2H5)2(g) + 1/2 HMe-amd(g) + 1/2 C2H4(g)", "electronic energy, and free energy at 200, 300 and 400 °C with each gas at 1 bar, in eV": {"rev-vdW-DF2": [-0.92, -1.35, -1.44, -1.52], "r²SCAN+rVV10": [-1.08, -1.5, -1.59, -1.67], "optB88-vdW": [-0.9, -1.33, -1.42, -1.5], "RPBE": [-0.84, -1.27, -1.35, -1.44]}, "agreement": "The functionals agree on the sign at 300 °C, where they differ by up to 0.24 eV, or 17% of its mean size.", "by_other_methods": {"about": "Enthalpy at 298 K, partly from measurement. The gases and the solid's free atoms are in each method, in Gaussians, with rev-vdW-DF2's vibrations. The atoms condense by their elements' measured enthalpies of sublimation (CRC Handbook, 2000), and a compound forms from its elements in rev-vdW-DF2. It has no spin–orbit coupling, whose lowering of a heavy atom would put deposition further downhill. No rate or simulation uses it. Against the tabulated enthalpies of 12 reductions of gaseous halides and oxides by H₂, the mean absolute error was 0.46 eV (20% of the mean size) in ωB97M-V, 0.55 (23%) in ωB97M(2) and 0.35 (15%) in CCSD(T). So ωB97M-V missed our pass mark (0.5 eV and 15%). On the 26 reactions by which the slabs' methods were checked, the mean absolute error was 0.72 eV (21% of the mean size) in ωB97M-V, 0.85 (25%) in ωB97M(2) and 0.32 (9.4%) in CCSD(T). On the 3 that burn ligands, the mean absolute error was 1.68 eV (2.7% of the mean size) in ωB97M-V, 1.68 (2.7%) in ωB97M(2) and 0.32 (2.1%) in CCSD(T) (on the 1 that gave a value). No scored case had Rh or Ir.", "enthalpy_at_25_°C_eV": {"CCSD(T)": -0.55, "ωB97M-V": -0.96, "ωB97M(2)": -0.59}}}, "doses": [{"dose": "[Cu(Me-amd)]2", "sum": "1/2 [Cu(Me-amd)]2(g) + 1/2 Cu* + 1/2 H* → Cu(s) + 1/2 Cu(Me-amd)* + 1/2 HMe-amd(g)", "steps": [{"step": "[Cu(Me-amd)]2(g) → 2 Cu(Me-amd)*", "times": "1/2", "rev-vdW-DF2": [-4.99, 0.0, 3.7, 3.6, 3.6], "r²SCAN+rVV10": [-5.95, 0.0, 3.7, 3.6, 3.6], "optB88-vdW": [-4.98, 0.0, 3.7, 3.6, 3.6], "RPBE": [-2.92, 0.0, 3.7, 3.6, 3.6]}, {"step": "Cu(Me-amd)* → Cu* + Me-amd*", "times": "1/2", "rev-vdW-DF2": [0.11, 0.39, 8.1, 8.8, 9.3], "r²SCAN+rVV10": [0.29, 0.53, 6.6, 7.6, 8.3], "optB88-vdW": [0.07, 0.36, 8.4, 9.1, 9.5], "RPBE": [-0.03, 0.47, 7.3, 8.1, 8.7], "bonds_at_the_saddle": "Cu–N 2.51 Å", "log10_prefactor": 12.2}, {"step": "Me-amd* + H* → HMe-amd*", "times": "1/2", "rev-vdW-DF2": [0.45, 1.18, 0.9, 3.1, 4.6], "r²SCAN+rVV10": [0.42, 1.29, -0.2, 2.1, 3.8], "optB88-vdW": [0.51, 1.27, 0.0, 2.3, 3.9], "RPBE": [0.33, 1.35, -0.8, 1.6, 3.4], "bonds_at_the_saddle": "N–H 1.41 Å", "log10_prefactor": 13.5}, {"step": "HMe-amd* → HMe-amd(g)", "times": "1/2", "rev-vdW-DF2": [1.49, 1.49, 2.8, 5.4, 7.1], "r²SCAN+rVV10": [1.78, 1.78, -0.2, 2.9, 5.0], "optB88-vdW": [1.54, 1.54, 2.3, 4.9, 6.8], "RPBE": [0.5, 0.5, 13.0, 13.1, 13.1], "log10_prefactor": 18.5}, {"step": "Cu* → Cu(s)", "reaction_energy_eV": {"rev-vdW-DF2": 0.0, "r²SCAN+rVV10": 0.02, "optB88-vdW": -0.02, "RPBE": 0.13}}]}, {"dose": "Al(C2H5)3", "sum": "1/2 Al(C2H5)3(g) + 1/2 Cu(Me-amd)* → 1/2 Al(Me-amd)(C2H5)2(g) + 1/2 Cu* + 1/2 C2H4(g) + 1/2 H*", "steps": [{"step": "Al(C2H5)3(g) → Al(C2H5)3*", "times": "1/2", "rev-vdW-DF2": [-1.17, 0.0, 4.9, 4.8, 4.8], "r²SCAN+rVV10": [-1.39, 0.0, 4.9, 4.8, 4.8], "optB88-vdW": [-1.23, 0.0, 4.9, 4.8, 4.8], "RPBE": [0.08, 0.08, -1.6, -1.2, -0.9]}, {"step": "Al(C2H5)3* → Al(C2H5)2* + C2H5*, with no saddle by assumption", "times": "1/2", "note": "Many starts of Al(C2H5)3* fell apart as they relaxed on the learned potential PET-MAD, so the simulation lets it split and rejoin with no saddle, beside any path that has one. DFT didn't test that.", "reaction_energy_eV": {"rev-vdW-DF2": -0.3, "r²SCAN+rVV10": -0.35, "optB88-vdW": -0.31, "RPBE": -0.51}}, {"step": "Cu(Me-amd)* → Cu* + Me-amd*", "times": "1/2", "values": "as above"}, {"step": "Al(C2H5)2* + Me-amd* → Al(Me-amd)(C2H5)2*", "times": "1/2", "rev-vdW-DF2": [-0.17, 0.0, 12.5, 12.5, 12.4], "r²SCAN+rVV10": [-0.24, 0.0, 13.0, 13.1, 13.1], "optB88-vdW": [-0.2, 0.0, 12.5, 12.5, 12.4], "RPBE": [0.06, 0.26, 9.6, 10.1, 10.4], "bonds_at_the_saddle": "Al–N 2.78 Å", "log10_prefactor": 12.5}, {"step": "Al(Me-amd)(C2H5)2* → Al(Me-amd)(C2H5)2(g)", "times": "1/2", "rev-vdW-DF2": [1.47, 1.47, 5.0, 7.6, 9.4], "r²SCAN+rVV10": [1.7, 1.7, 2.6, 5.6, 7.6], "optB88-vdW": [1.58, 1.58, 3.8, 6.6, 8.5], "RPBE": [-0.19, 0.0, 13.0, 13.1, 13.1], "log10_prefactor": 20.5}, {"step": "C2H5* → C2H4* + H*", "times": "1/2", "rev-vdW-DF2": [0.65, 1.35, -0.5, 1.8, 3.4], "r²SCAN+rVV10": [0.65, 1.48, -1.9, 0.6, 2.4], "optB88-vdW": [0.63, 1.39, -0.9, 1.4, 3.1], "RPBE": [0.85, 1.42, -1.3, 1.2, 2.9], "bonds_at_the_saddle": "C–H 1.70 Å", "log10_prefactor": 13.6}, {"step": "C2H4* → C2H4(g)", "times": "1/2", "rev-vdW-DF2": [0.51, 0.51, 11.4, 12.2, 12.8], "r²SCAN+rVV10": [0.61, 0.61, 10.3, 11.4, 12.1], "optB88-vdW": [0.55, 0.55, 10.9, 11.8, 12.5], "RPBE": [-0.09, 0.0, 13.0, 13.1, 13.1], "log10_prefactor": 16.7}]}]}, "competing_reactions": {"fastest_steps_of_each_reactant_and_ligand": {"Cu(Me-amd)*": [{"step": "Cu(Me-amd)* → Cu* + Me-amd*", "values": "as above"}, {"step": "Cu(Me-amd)* + H* → Cu* + HMe-amd*", "rev-vdW-DF2": [0.56, 1.31, -0.6, 1.8, 3.5], "r²SCAN+rVV10": [0.71, 1.47, -2.3, 0.4, 2.3], "optB88-vdW": [0.58, 1.37, -1.2, 1.3, 3.1], "RPBE": [0.3, 1.28, -0.2, 2.1, 3.8], "bonds_at_the_saddle": "Cu–N 2.12 Å, N–H 1.40 Å", "log10_prefactor": 13.4}, {"step": "Cu(Me-amd)* → Cu(CH3NC(CH2)NCH3)* + H*", "rev-vdW-DF2": [0.66, 1.43, -1.8, 0.5, 2.1], "r²SCAN+rVV10": [0.71, 1.56, -3.3, -0.7, 1.1], "optB88-vdW": [0.63, 1.43, -1.8, 0.5, 2.1], "RPBE": [0.91, 1.77, -5.5, -2.5, -0.4], "bonds_at_the_saddle": "C–H 1.75 Å", "log10_prefactor": 13.0}, {"step": "Cu(Me-amd)* → Cu(Me-amd)(g)", "rev-vdW-DF2": [4.76, 4.76, -30.2, -21.6, -15.6], "r²SCAN+rVV10": [5.46, 5.46, -37.7, -27.8, -20.8], "optB88-vdW": [4.77, 4.77, -30.3, -21.7, -15.6], "RPBE": [3.41, 3.41, -15.8, -9.7, -5.5], "log10_prefactor": 20.3}], "Al(C2H5)3*": [{"step": "Al(C2H5)3* → Al(C2H5)2* + C2H5*", "note": "Its lowest proposed path had no saddle. Any further barrier is the height of a pose on that path over the lowest one.", "rev-vdW-DF2": [-0.3, 0.06, 11.2, 11.3, 11.4], "r²SCAN+rVV10": [-0.35, 0.06, 11.2, 11.4, 11.4], "optB88-vdW": [-0.31, 0.08, 11.0, 11.2, 11.3], "RPBE": [-0.51, 0.05, 11.3, 11.4, 11.5], "log10_prefactor": 11.9}, {"step": "Al(C2H5)3* → Al(C2H5)3(g)", "rev-vdW-DF2": [1.17, 1.17, 6.1, 8.1, 9.5], "r²SCAN+rVV10": [1.39, 1.39, 3.8, 6.2, 7.9], "optB88-vdW": [1.23, 1.23, 5.5, 7.6, 9.0], "RPBE": [-0.08, 0.0, 13.0, 13.1, 13.1], "log10_prefactor": 18.4}], "Me-amd*": [{"step": "Me-amd* → CH3CNCH3* + CH3N*", "rev-vdW-DF2": [-0.11, 1.09, 2.1, 4.0, 5.3], "r²SCAN+rVV10": [-0.19, 1.15, 1.5, 3.5, 4.8], "optB88-vdW": [-0.18, 1.05, 2.5, 4.3, 5.6], "RPBE": [-0.02, 1.37, -0.9, 1.5, 3.2], "bonds_at_the_saddle": "C–N 2.16 Å", "log10_prefactor": 13.6}, {"step": "Me-amd* → CH3NC(CH2)NCH3* + H*", "rev-vdW-DF2": [0.53, 1.31, 0.3, 2.4, 3.9], "r²SCAN+rVV10": [0.5, 1.2, 1.5, 3.4, 4.7], "optB88-vdW": [0.52, 1.36, -0.2, 2.0, 3.5], "RPBE": [0.84, 1.7, -3.8, -1.0, 1.0], "bonds_at_the_saddle": "C–H 1.74 Å", "log10_prefactor": 13.9}], "C2H5*": [{"step": "C2H5* → CH3CH* + H*", "rev-vdW-DF2": [0.55, 1.26, 0.5, 2.6, 4.1], "r²SCAN+rVV10": [0.49, 1.24, 0.8, 2.9, 4.3], "optB88-vdW": [0.59, 1.33, -0.3, 2.0, 3.6], "RPBE": [0.7, 1.42, -1.2, 1.3, 2.9], "bonds_at_the_saddle": "C–H 1.91 Å", "log10_prefactor": 13.7}, {"step": "C2H5* → C2H4* + H*", "values": "as above"}, {"step": "C2H5* → CH2* + CH3*", "rev-vdW-DF2": [0.41, 1.98, -7.0, -3.5, -1.0], "r²SCAN+rVV10": [0.29, 2.06, -7.9, -4.2, -1.6], "optB88-vdW": [0.39, 1.99, -7.1, -3.6, -1.1], "RPBE": [0.54, 2.09, -8.2, -4.4, -1.8], "bonds_at_the_saddle": "C–C 2.40 Å", "log10_prefactor": 13.9}]}, "the_precursor_alone": {"about": "One dose and purge of the precursor on the clean face at 400 °C, in rev-vdW-DF2's simulation.", "gases_given_off_less_taken_up_per_nm2": {"HCN(g)": 94, "CH3CHNCH3(g)": 94, "[Cu(Me-amd)]2(g)": -64, "H2(g)": 41, "HMe-amd(g)": 29, "C2H2(g)": 2.1, "C2H4(g)": 2.0}, "left_on_each_nm2": {"Cu*": 6.5, "N*": 4.1, "CH3NC(CH)N*": 1.6, "C*": 1.2, "CHCN*": 0.13}, "one_of_its_routes": "[Cu(Me-amd)]2(g) → 2 Cu(s) + HMe-amd(g) + CH3CHNCH3(g) + HCN(g)", "steps": [{"step": "[Cu(Me-amd)]2(g) → 2 Cu(Me-amd)*", "values": "as above"}, {"step": "Cu(Me-amd)* → Cu* + Me-amd*", "times": "2", "values": "as above"}, {"step": "Me-amd* → CH3CNCH3* + CH3N*", "values": "as above"}, {"step": "CH3N* → CH2N* + H*", "rev-vdW-DF2": [0.56, 1.36, 0.0, 2.2, 3.8], "r²SCAN+rVV10": [0.41, 1.42, -0.7, 1.7, 3.3], "optB88-vdW": [0.55, 1.41, -0.6, 1.8, 3.4], "RPBE": [0.98, 1.48, -1.3, 1.2, 2.9], "bonds_at_the_saddle": "C–H 1.67 Å", "log10_prefactor": 14.2}, {"step": "CH2N* → HCN* + H*", "rev-vdW-DF2": [0.42, 1.08, 3.2, 5.0, 6.2], "r²SCAN+rVV10": [0.42, 1.2, 2.0, 4.0, 5.4], "optB88-vdW": [0.47, 1.16, 2.4, 4.3, 5.6], "RPBE": [0.37, 1.04, 3.6, 5.3, 6.5], "bonds_at_the_saddle": "C–H 1.86 Å", "log10_prefactor": 14.5}, {"step": "Me-amd* + H* → HMe-amd*", "values": "as above"}, {"step": "HMe-amd* → HMe-amd(g)", "values": "as above"}, {"step": "CH3CNCH3* + H* → CH3CHNCH3*", "rev-vdW-DF2": [-0.16, 0.73, 5.5, 6.8, 7.8], "r²SCAN+rVV10": [0.03, 0.96, 3.1, 4.8, 6.0], "optB88-vdW": [-0.19, 0.75, 5.3, 6.7, 7.6], "RPBE": [-0.05, 0.73, 5.5, 6.8, 7.7], "bonds_at_the_saddle": "C–H 1.54 Å", "log10_prefactor": 13.2}, {"step": "CH3CHNCH3* → CH3CHNCH3(g)", "rev-vdW-DF2": [1.35, 1.35, 4.7, 7.0, 8.7], "r²SCAN+rVV10": [1.51, 1.51, 3.0, 5.6, 7.5], "optB88-vdW": [1.44, 1.44, 3.7, 6.3, 8.0], "RPBE": [0.28, 0.28, 13.0, 13.1, 13.1], "log10_prefactor": 18.9}, {"step": "HCN* → HCN(g)", "rev-vdW-DF2": [1.49, 1.49, 1.6, 4.3, 6.2], "r²SCAN+rVV10": [1.55, 1.55, 1.0, 3.8, 5.7], "optB88-vdW": [1.51, 1.51, 1.4, 4.1, 6.0], "RPBE": [0.63, 0.63, 10.8, 11.9, 12.7], "log10_prefactor": 17.4}, {"step": "Cu* → Cu(s)", "times": "2", "values": "as above"}]}, "by_thermodynamics": {"about": "Each reactant's most favourable overall reaction by itself or with the film, whatever its rate, among the calculated solids and this network's gases, by rev-vdW-DF2's free energy at 300 °C.", "[Cu(Me-amd)]2": {"reaction": "50/3 CuAl2(s) + [Cu(Me-amd)]2(g) → 8/3 Al4C3(s) + 56/3 CuAl(s) + 4 AlN(s) + 9 H2(g)", "electronic energy, and free energy at 200, 300 and 400 °C with each gas at 1 bar, in eV": {"rev-vdW-DF2": [-14.93, -20.02, -20.63, -21.26], "r²SCAN+rVV10": [-17.41, -22.5, -23.11, -23.74], "optB88-vdW": [-17.39, -22.48, -23.1, -23.72], "RPBE": [-9.84, -14.93, -15.54, -16.17]}, "agreement": "The functionals agree on the sign at 300 °C, where they differ by up to 7.57 eV, or 37% of its mean size."}, "Al(C2H5)3": {"reaction": "7 CuAl2(s) + Al(C2H5)3(g) → 2 Al4C3(s) + 7 CuAl(s) + 15/2 H2(g)", "electronic energy, and free energy at 200, 300 and 400 °C with each gas at 1 bar, in eV": {"rev-vdW-DF2": [-0.59, -4.89, -5.46, -6.04], "r²SCAN+rVV10": [-1.11, -5.41, -5.98, -6.56], "optB88-vdW": [-1.54, -5.85, -6.41, -7.0], "RPBE": [1.91, -2.39, -2.96, -3.54]}, "agreement": "The functionals agree on the sign at 300 °C, where they differ by up to 3.45 eV, or 66% of its mean size."}}, "decomposition_in_the_gas": {"method": "Single points in Gaussian bases in our DFT code, on PBE0-D3(BJ) structures, for the single steps that a search with the learned potential OrbMol-v2 found likeliest. Saddles have transition-state theory's rates, and bonds that break without one a ceiling, from rejoining at every collision. The rates are for 10 Pa of the vapour in 100 Pa of N2, and are forward ones alone, so less is lost where the products rejoin. Surfaces, chains and routes of several steps aren't counted, and can be far faster. Against 5 measured rates of silanes' and aluminium alkyls' eliminations at high pressure, the rates were off by a mean factor of 18.1 in ωB97M-V, 19.8 in PBE0-D3(BJ) and 86.0 in r²SCAN-D4. As free-energy barriers, in ωB97M-V, 8 differences between them of over 0.2 eV (0.68 on average) were 29% off, and 100% had the right sign. So ωB97M-V missed our pass mark (tenfold, with differences under 50% off and 85% right in sign). No transition metal's rate was checked, nor the slowing at low pressure. These rates aren't in the simulation.", "[Cu(Me-amd)]2": {"fastest_at_400_°C": "Cu(Me-amd) → CuH + CH3NC(CH3)NCH2", "doubts": ["These are the rates of the route through single Cu(Me-amd) alone, and neither the vapour's rate nor a ceiling on it: at 300 °C it's mostly oligomers, which may decompose far faster by themselves."], "log10 of the calculated channels' forward rate per second at 200, 300 and 400 °C": {"ωB97M-V": [-14.0, -7.5, -3.3], "PBE0-D3(BJ)": [-16.1, -9.0, -4.3], "r²SCAN-D4": [-18.1, -10.8, -6.0], "ωB97M(2)": [-18.1, -10.6, -5.7], "CCSD(T)": [-17.8, -10.3, -5.5]}, "notes_on_the_results": {"doubts": ["The splitting of Cu2(Me-amd)2 isn't counted as decomposition. In ωB97M-V, under 0.1% of the formula units in 10 Pa are single Cu(Me-amd) at 100 °C, and under 0.1% at 400 °C. The total lacks their reactions with each other, and the oligomers' own channels."]}}, "Al(C2H5)3": {"fastest_at_400_°C": "Al(C2H5)3 → AlH(C2H5)2 + C2H4", "log10 of the calculated channels' forward rate per second at 200, 300 and 400 °C": {"ωB97M-V": [-1.5, 1.0, 2.8], "PBE0-D3(BJ)": [-0.8, 1.6, 3.3], "r²SCAN-D4": [0.5, 2.6, 4.2], "ωB97M(2)": [-2.0, 0.6, 2.4], "CCSD(T)": [-1.8, 0.8, 2.6]}}}}, "simulated_growth": {"about": "Simulated every 25 °C. Growth is the metal's atoms a nm² in the last cycle, and counts from 0.15. It's unlimited, as in chemical vapour deposition, if it's over 30 or if a dose of the precursor by itself still deposits over a quarter as much after 200 to 1,900 s of it, on the shared steps, which lack any traps or routes that this cycle's add. That deposit may then still be changing, by tenfold or more. What one reactant deposits otherwise is named at about that share, and etching is a net loss of the metal. Such rates assume an endless supply of gas. Self-limited growth needn't be saturated, since the cycle may clear the residues that stop a reactant by itself. A window is where growth is self-limited, the metal's share of the deposit is within 9 at.% of the film's, the precursor doesn't go on depositing with its residues, and no foreign solid is named. One is named only if it's favoured at the end of every dose (in unlimited growth, of the precursor's), among the elements and the incomplete set of compounds, nearly all binary, that were calculated. The face also has to hold over one atom a nm² of each of its foreign elements, even if only in whole ligands, so a solid may be favoured within a window too. Of several, the one that gains most for each of its atoms is named, though another may be more stable. Where the cycles swing, and no solid passes that test in all of them, one that passes it in over half of them is named. Wherever growth passed those tests as self-limited, up to five cycles were also run with the precursor's dose 100 times as long, and likewise with that of any co-reactant with Al or Zn. The precursor's part of a deposit is its metal, and that co-reactant's is all the rest. Unless that part was then under 4.5 atoms a nm², or under 7.5 times the usual growth, whole runs followed with the dose 10 and 100 times as long, and one that swings gives its mean. A rise from one length to the next is steep if each usual dose's length adds over 0.15 atoms a nm², and over a quarter of the usual growth. Growth doesn't count as self-limited where that part passes 45 atoms a nm² (80 for the precursor on a metal, with a co-reactant of Si or B, or with one of Al or Zn where the precursor alone deposits under 0.15) with or after a steep rise, even if it then levels off. Where the hundredfold dose gave under 45, but over 13.5 and over 22.5 times the usual growth, a dose 1,000 times as long was run too, which counts only if its own rise is steep. All those runs start from the clean face, which a longer dose can poison sooner, so a rise can be missed. The amounts are given up to 400 °C, and not for the further runs. All four functionals put every checked deposition from a halide, a carbonyl or RuO4 too far uphill, by about half of its enthalpy's mean size, so a lack of growth, or etching, may be false even where they agree.", "doubt": "Any metal from the precursor by itself grows at this compound face's rates, though it would soon cover the face, so such growth may be false. As the precursor lands, a ligand already lets go of much of its hold on the metal, so its binding includes that, and its first barriers aren't those of the whole molecule. Whether a search finds such a form is partly chance, and can make similar precursors' binding differ by over 2 eV. The precursor's carbon has no sink in the model's main runs, so any that stays shuts the face, and limits the growth by assumption. A lack of deposition by the precursor alone, or a window's upper end, is therefore no sign that it's stable. In the other limit, if its carbon can also become graphite with no barrier, which may be too easy, the precursor alone first goes on depositing at 400 °C in rev-vdW-DF2. Only bare C atoms and chains become graphite, so any other fragments can jam the face, and delay that by over 100 K. Growth counts as self-limited at 300 °C in RPBE, though it's unlimited at a lower temperature. Only thresholds tell the two apart, so it may still rise in step with the dose. At 100 °C in rev-vdW-DF2, where no growth is given, Cu starts to deposit within 200 more cycles, though perhaps not as the pure film. A functional was run so long at one temperature at most, so growth may start late at others too. At 375 °C in rev-vdW-DF2 the cycles don't settle, but swing, and their mean is given. Such swings need the model's uniform layer, and may not be real. In rev-vdW-DF2 at 375 to 400 °C a dose converts or removes nearly all of the main solid in the one layer within reach, so with a deeper reach it might go on. Near or below the simulated amounts of Cu*, Me-amd*, C* and N*, DFT's layers rebuild the face or react, so their saturation is unsure, and a real face may go on reacting.", "rev-vdW-DF2": {"outcomes": {"50 to 100 °C": "no growth of CuAl2, with solid C favoured", "125 to 150 °C": "self-limited growth, off the film's composition, with solid C favoured", "175 to 300 °C": "no growth of CuAl2, with solid C favoured; the co-reactant by itself, from the clean face, goes on depositing its own metal", "325 to 350 °C": "growth, off the film's composition, with solid C favoured; the co-reactant by itself, from the clean face, goes on depositing its own metal", "375 °C": "growth, with solid AlN favoured; a dose converts or removes nearly all of the main solid within reach, so the amounts may depend on that assumed depth; the co-reactant by itself, from the clean face, goes on depositing its own metal", "400 to 575 °C": "unlimited growth, off the film's composition, with solid C favoured; a dose converts or removes nearly all of the main solid within reach, so the amounts may depend on that assumed depth; the co-reactant by itself, from the clean face, goes on depositing its own metal", "600 to 650 °C": "unlimited growth, off the film's composition, with solid C favoured; the co-reactant by itself, from the clean face, goes on depositing its own metal"}, "°C": [100, 150, 200, 250, 300, 350, 400], "Cu in a cycle": [0.0052, 0.65, 0, 0, 0.1, 3.1, 38], "Al in a cycle": [0, 0, 0, 0, 0, 1.0, 2700], "Cu from the precursor alone, with no sink for its carbon": [0.026, 0, 0, 0, 0, 0.02, 0.31], "Cu from the precursor alone, if its residues can form solids, and its carbon graphite, with no barrier": [0.026, 0, 0, 0, 0, 0.017, 0.19], "atoms from Al(C2H5)3 alone, in one dose after a long exposure of the clean face": [0, 0.14, 3.7, 53, 480, 3200, 15000], "still_changing_in_the_last_cycle": "100 and 150 °C", "earlier_cycles_that_did_grow_where_the_last_doesn't,_if_ten_or_more": {"175 °C": 29, "200 °C": 15, "225 °C": 11, "300 °C": 16}, "where_the_layer_swings_from_cycle_to_cycle_so_that_the_last_ones'_mean_is_given": "375 °C", "C left in broken ligands by its first dose": [0.63, 7.9, 9.2, 9.8, 12, 12, 6.2], "at_100_°C_where_the_cycles_give_no_growth": {"left_on_each_nm2": {"CH3N*": 4.8, "Cu*": 4.4, "Al(Me-amd)*": 2.7, "CH3NC(CH)N*": 1.1}, "Cu in a cycle, as the mean of the last 20 of 200 more": 0.43, "most_limiting_step": "None was found within a few cycles, but making CH2N* → HCN* + H* ten times faster both ways helps later. Over the last 20 of 200 more cycles the mean growth is 0.82 with that haste, and 0.43 without. No other step was followed so long."}}, "r²SCAN+rVV10": {"outcomes": {"50 to 75 °C": "no growth of CuAl2, with solid AlN favoured", "100 to 200 °C": "no growth of CuAl2, with solid C favoured", "225 to 350 °C": "no growth of CuAl2, with solid C favoured; the co-reactant by itself, from the clean face, goes on depositing its own metal", "375 to 400 °C": "growth, off the film's composition, with solid C favoured; the co-reactant by itself, from the clean face, goes on depositing its own metal", "425 °C": "the cycles deposit an excess of the co-reactant's metal, off the film's composition, with solid C favoured; the co-reactant by itself, from the clean face, goes on depositing its own metal", "450 to 475 °C": "the cycles deposit an excess of the co-reactant's metal, off the film's composition, with solid C favoured; a dose converts or removes nearly all of the main solid within reach, so the amounts may depend on that assumed depth; the co-reactant by itself, from the clean face, goes on depositing its own metal", "500 to 625 °C": "unlimited growth, off the film's composition, with solid C favoured; a dose converts or removes nearly all of the main solid within reach, so the amounts may depend on that assumed depth; the co-reactant by itself, from the clean face, goes on depositing its own metal", "650 °C": "unlimited growth, off the film's composition, with solid C favoured; the co-reactant by itself, from the clean face, goes on depositing its own metal"}, "°C": [100, 150, 200, 250, 300, 350, 400], "Cu in a cycle": [0, 0, 0, 0, 0, 0.1, 3.1], "Al in a cycle": [0, 0, 0, 0, 0, 0, 1.4], "Cu from the precursor alone, with no sink for its carbon": [0, 0.015, 0, 0, 0, 0, 0.019], "Cu from the precursor alone, if its residues can form solids, and its carbon graphite, with no barrier": [0, 0.015, 0, 0, 0, 0, 0.0078], "atoms from Al(C2H5)3 alone, in one dose after a long exposure of the clean face": [0, 0, 0.042, 2.0, 28, 280, 1900], "still_changing_in_the_last_cycle": "75, 125 and 325 to 350 °C", "earlier_cycles_that_did_grow_where_the_last_doesn't,_if_ten_or_more": {"100 °C": 12, "150 °C": 10, "325 °C": 10, "350 °C": 72}, "C left in broken ligands by its first dose": [1.1, 10, 12, 12, 12, 12, 11], "at_350_°C_where_the_cycles_give_no_growth": {"left_on_each_nm2": {"Cu*": 6.5, "CH3NC(CH)N*": 2.5, "CHCN*": 2.0, "N*": 0.33}, "most_limiting_step": "None was confirmed. Making CHC* + H* → C2H2* ten times faster both ways raises the growth a few cycles later from 0.1 to 0.69, the most of 21 tried that pile up no residue, but that gain fades. Over the last 20 of 200 more cycles the mean growth is 0.09 with that haste, and 0.1 without. No other step was followed so long."}}, "optB88-vdW": {"outcomes": {"50 °C": "no growth of CuAl2, with solid AlN favoured", "75 to 125 °C": "no growth of CuAl2, with solid C favoured", "150 °C": "unlimited growth, off the film's composition, with solid C favoured", "175 °C": "unlimited growth, off the film's composition, with solid C favoured; the co-reactant by itself, from the clean face, goes on depositing its own metal", "200 to 300 °C": "no growth of CuAl2, with solid C favoured; the co-reactant by itself, from the clean face, goes on depositing its own metal", "325 to 350 °C": "growth, off the film's composition, with solid C favoured; the co-reactant by itself, from the clean face, goes on depositing its own metal", "375 °C": "growth, off the film's composition, with solid AlN favoured; the co-reactant by itself, from the clean face, goes on depositing its own metal", "400 to 600 °C": "unlimited growth, off the film's composition, with solid C favoured; a dose converts or removes nearly all of the main solid within reach, so the amounts may depend on that assumed depth; the co-reactant by itself, from the clean face, goes on depositing its own metal", "625 to 650 °C": "unlimited growth, off the film's composition, with solid C favoured; the co-reactant by itself, from the clean face, goes on depositing its own metal"}, "°C": [100, 150, 200, 250, 300, 350, 400], "Cu in a cycle": [0.012, 0.5, 0, 0.028, 0.067, 4.4, 100], "Al in a cycle": [0, 0, 0, 0, 0, 1.4, 540], "Cu from the precursor alone, with no sink for its carbon": [0.0052, 0.16, 0, 0, 0.01, 0.029, 0.4], "Cu from the precursor alone, if its residues can form solids, and its carbon graphite, with no barrier": [0.0052, 0.16, 0, 0, 0.0099, 0.03, 0.31], "atoms from Al(C2H5)3 alone, in one dose after a long exposure of the clean face": [0, 0.053, 1.6, 26, 250, 1600, 7200], "still_changing_in_the_last_cycle": "125, 175 and 325 °C", "earlier_cycles_that_did_grow_where_the_last_doesn't,_if_ten_or_more": {"200 °C": 35, "225 °C": 18, "250 °C": 15, "275 °C": 13}, "where_the_layer_swings_from_cycle_to_cycle_so_that_the_last_ones'_mean_is_given": "375 °C", "C left in broken ligands by its first dose": [0.48, 9.4, 7.6, 4.3, 7.1, 12, 4.3], "at_125_°C_where_the_cycles_give_no_growth": {"left_on_each_nm2": {"Cu*": 6.4, "CH3N*": 6.3, "Al(Me-amd)*": 2.7, "CH3NC(CH)N*": 0.7}, "most_limiting_step": "None was confirmed. Making CH3N* → CH2N* + H* ten times faster both ways raises the growth a few cycles later from 2 to 3.3, the most of 4 tried that pile up no residue, but that gain fades. Over the last 20 of 200 more cycles the mean growth is 0.11 with that haste, and 0.099 without. No other step was followed so long."}}, "RPBE": {"outcomes": {"50 to 75 °C": "no growth of CuAl2, with solid AlN favoured", "100 to 125 °C": "no growth of CuAl2, with solid C favoured", "150 to 225 °C": "self-limited growth, off the film's composition, with solid C favoured", "250 °C": "unlimited growth, off the film's composition, with solid C favoured", "275 °C": "unlimited growth, off the film's composition, with solid C favoured; a dose converts or removes nearly all of the main solid within reach, so the amounts may depend on that assumed depth", "300 °C": "self-limited growth, off the film's composition, with solid AlN favoured; a dose converts or removes nearly all of the main solid within reach, so the amounts may depend on that assumed depth", "325 °C": "growth, off the film's composition, with solid C favoured; a dose converts or removes nearly all of the main solid within reach, so the amounts may depend on that assumed depth; the co-reactant by itself, from the clean face, goes on depositing its own metal", "350 °C": "growth, off the film's composition, with solid C favoured; a dose converts or removes nearly all of the main solid within reach, so the amounts may depend on that assumed depth; the deposit rises steeply with a longer dose of Al(C2H5)3, to several layers", "375 to 500 °C": "unlimited growth, off the film's composition, with solid C favoured", "525 to 650 °C": "unlimited growth, off the film's composition, with solid AlN favoured"}, "°C": [100, 150, 200, 250, 300, 350, 400], "Cu in a cycle": [0, 1.3, 1.6, 2.2, 3.8, 15, 100], "Al in a cycle": [0, 0, 0, 0.82, 1.8, 6.6, 9.1], "Cu from the precursor alone, with no sink for its carbon": [0, 0.018, 0.023, 0.66, 0.82, 0.59, 1.1], "Cu from the precursor alone, if its residues can form solids, and its carbon graphite, with no barrier": [0, 0.018, 0.023, 0.66, 0.82, 0.34, 0.23], "atoms from Al(C2H5)3 alone, in one dose after a long exposure of the clean face": [0, 0, 0, 0.1, 0.85, 3.6, 8.0], "atoms a nm² in a cycle with longer doses of [Cu(Me-amd)]2": {"300 °C, where a longer dose's amounts are still changing": {"times as long": [1, 10, 100], "Cu": [3.8, 6.2, 0.79], "Al": [1.8, 2.8, 0.27]}}, "atoms a nm² in a cycle with longer doses of Al(C2H5)3": {"300 °C": {"times as long": [1, 10, 100], "Cu": [3.8, 7.3, 19], "Al": [1.8, 5.5, 38]}, "350 °C": {"times as long": [1, 10, 100], "Cu": [15, 39, 74], "Al": [6.6, 38, 380]}}, "still_changing_in_the_last_cycle": "175 to 200 and 300 to 325 °C", "C left in broken ligands by its first dose": [0, 0.29, 4.4, 4.6, 0.53, 0.042, 0.09], "at_125_°C_where_the_cycles_give_no_growth": {"left_on_each_nm2": {"Al(Me-amd)*": 2.7, "Cu*": 2.0, "CH3N*": 1.8, "Cu(Me-amd)*": 1.1}, "most_limiting_step": "Me-amd* → CH3CNCH3* + CH3N*, in the dose and purge of Al(C2H5)3. Its barrier on the bare face is 1.37 eV. Made ten times faster both ways, it raises the growth a few cycles later from 0.008 to 0.029, the most of 6 tried that pile up no residue. Over the last 20 of 200 more cycles the mean growth is 0.012 with that haste, and 0.005 without."}}, "rev-vdW-DF2, if every adsorbate crowds every other": {"50 to 75 °C": "no growth of CuAl2, with solid AlN favoured", "100 to 200 °C": "no growth of CuAl2, with solid C favoured", "225 °C": "self-limited growth, off the film's composition, with solid C favoured", "250 to 300 °C": "unlimited growth, off the film's composition, with solid C favoured; the co-reactant by itself, from the clean face, goes on depositing its own metal", "325 °C": "growth, off the film's composition, with solid AlN favoured; the co-reactant by itself, from the clean face, goes on depositing its own metal", "350 °C": "growth, with solid AlN favoured; a dose converts or removes nearly all of the main solid within reach, so the amounts may depend on that assumed depth; the co-reactant by itself, from the clean face, goes on depositing its own metal", "375 to 425 °C": "unlimited growth, with solid AlN favoured; a dose converts or removes nearly all of the main solid within reach, so the amounts may depend on that assumed depth; the co-reactant by itself, from the clean face, goes on depositing its own metal", "450 °C": "unlimited growth, off the film's composition, with solid C favoured; the co-reactant by itself, from the clean face, goes on depositing its own metal", "475 °C": "unlimited growth, with solid AlN favoured; a dose converts or removes nearly all of the main solid within reach, so the amounts may depend on that assumed depth; the co-reactant by itself, from the clean face, goes on depositing its own metal", "500 to 550 °C": "unlimited growth, off the film's composition, with solid AlN favoured; a dose converts or removes nearly all of the main solid within reach, so the amounts may depend on that assumed depth; the co-reactant by itself, from the clean face, goes on depositing its own metal", "575 to 625 °C": "unlimited growth, off the film's composition, with solid AlN favoured; the co-reactant by itself, from the clean face, goes on depositing its own metal", "650 °C": "unlimited growth, with solid AlN favoured; the co-reactant by itself, from the clean face, goes on depositing its own metal"}}, "one_simulated_cycle": {"about": "Cycle 100 of rev-vdW-DF2's simulation at 150 °C, on each nm². Only the largest amounts are given.", "doses": [{"dose": "[Cu(Me-amd)]2", "gases_given_off_less_taken_up": {"[Cu(Me-amd)]2(g)": -0.32, "HMe-amd(g)": 0.23, "CH3CHNCH3(g)": 0.2, "HCN(g)": 0.13, "Al(Me-amd)(C2H5)2(g)": 0.086, "C2H2(g)": 0.025, "C2H4(g)": 0.016}, "left_after_its_purge": {"Cu*": 6.5, "CH3NC(CH)N*": 3.4, "CH3N*": 0.77, "Cu(Me-amd)*": 0.11, "H*": 0.1, "N*": 0.08}, "change_in_solids": {"Cu(s)": 0.81, "Cu3Al(s)": -0.059}}, {"dose": "Al(C2H5)3", "gases_given_off_less_taken_up": {"Al(C2H5)3(g)": -0.21, "C2H4(g)": 0.17, "H2(g)": 0.16, "Al(Me-amd)(C2H5)2(g)": 0.12, "HCN(g)": 0.085, "C2H2(g)": 0.015, "C2H6(g)": 0.0088}, "left_after_its_purge": {"Cu*": 6.5, "CH3NC(CH)N*": 3.4, "CH3N*": 0.68, "H*": 0.21, "C2H5*": 0.18, "N*": 0.078}, "change_in_solids": {"Cu(s)": -0.17, "Cu3Al(s)": 0.062}}], "atoms_still_piling_up_in_each_cycle": {"C": 0.025, "N": 0.016}}, "simulated_window_up_to_400_°C": {"rev-vdW-DF2": "none", "r²SCAN+rVV10": "none", "optB88-vdW": "none", "RPBE": "none", "agreement": "No functional has one.", "rev-vdW-DF2, if every adsorbate crowds every other": "none", "self-limited growth, without the window's other conditions": {"rev-vdW-DF2": "125 to 150 °C", "r²SCAN+rVV10": "none", "optB88-vdW": "none", "RPBE": "150 to 225 and 300 °C"}}}